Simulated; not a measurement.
{"formula": "K3NaCu2P2", "space_group": "Pm", "property": "effective masses", "method": {"name": "r²SCAN without spin–orbit coupling or phonons, as the bare bands' conductivity masses, averaged over each edge's carriers at 300 K", "program": "The DFT code and BoltzTraP2 26.3.1", "known_error": "In our tests against HSE06 with spin–orbit coupling, r²SCAN's mean masses were 8% off for the electrons of 12 semiconductors and 13% off for the holes of nine, which were mostly too light."}, "notes": ["A carrier's mass is the harmonic mean over directions.", "The distance to the next band is the least at one k-point, among the states within 0.1 eV of the edge.", "Coordinates of k are in the reciprocal axes of the conventional cell.", "The remaining notes are on the crystal's structure and ground state.", "The gap in r²SCAN is typically 20 to 30% too narrow, by our tests."], "values": {"electron_mass_mₑ": 0.39, "electron_masses_by_direction_mₑ": {"along b": 0.18, "at 10° from [10−1]": 0.8, "at 12° from [101]": 1.1}, "electron_density_of_states_mass_mₑ": 0.52, "effective_density_of_conduction_states_at_300_K_per_cm3": 9.5e+18, "conduction_bottom_at": "Γ", "distance_to_the_next_conduction_band_eV": 0.42, "hole_mass_mₑ": 2.2, "hole_masses_by_direction_mₑ": {"at 7° from the normal to the ab plane": 1.5, "along b": 1.9, "at 7° from a": 5.3}, "hole_density_of_states_mass_mₑ": 2.2, "effective_density_of_valence_states_at_300_K_per_cm3": 8.2e+19, "valence_top_at": "zone-boundary point k = (0.5, 0, −0.5)", "distance_to_the_next_valence_band_eV": 0.15}, "structure": {"cell": {"a": 5.987, "b": 5.509, "c": 6.172, "beta": 104.57}, "sites": [["K", "1a", 0, 0, 0], ["K", "1a", 0.3521, 0, 0.6761], ["K", "1b", 0.0824, 0.5, 0.3745], ["Na", "1b", 0.7089, 0.5, 0.6783], ["Cu", "2c", 0.5503, 0.2462, 0.2019], ["P", "1a", 0.78, 0, 0.4471], ["P", "1b", 0.3443, 0.5, 0.9498]], "relaxed_in": "r²SCAN", "starting_structure": "a calculated one from the Open Quantum Materials Database"}, "ground_state": {"method": "r²SCAN", "program": "dft", "energy_above_hull_meV_per_atom": 18, "magnetic_order": "none"}, "run_times": {"this_property": ["r²SCAN single point with band energies (8 atoms, 40 k-points, bands at 87 k-points): 23 s on 4 vCPUs (Intel Xeon).", "r²SCAN single point with band energies, 4 runs (8 atoms, 40 k-points): from 7 s (bands at 257 k-points) to 15 s (bands at 320 k-points) on 16 vCPUs (Intel Xeon), summing to 45 s.", "BoltzTraP2, band interpolation and Boltzmann transport (8 atoms, 4 bands, 598 irreducible k-points): 9 s on 4 vCPUs (Intel Xeon).", "Together these used 14 vCPU-minutes."]}}